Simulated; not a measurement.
{"formula": "Ag2AuF", "space_group": "P4/mmm", "property": "Mössbauer parameters", "of": {"nucleus": "197Au"}, "method": {"name": "r²SCAN", "program": "dft", "known_error": "Those of linear gold(I) were 11 to 38% too small, and those of square-planar gold(III) up to 1.9 mm/s off, most of all where the measured one is near zero."}, "notes": ["Spin–orbit coupling is left out, which can move the gradients at and beside Au. In our tests it moved some heavy elements' by next to nothing, and Bi's in Bi₂Se₃ by over half."], "values": {"sites": {"Au": {"isomer_shift_mm_per_s": null, "quadrupole_splitting_mm_per_s": 0.71, "Vzz_1e21_V_per_m2": 6.68, "asymmetry": 0, "Vzz_axis": "along c"}}}, "structure": {"cell": {"a": 2.893, "c": 7.295}, "sites": [["Ag", "2g", 0, 0, 0.2818], ["Au", "1c", 0.5, 0.5, 0], ["F", "1d", 0.5, 0.5, 0.5]], "relaxed_in": "r²SCAN", "starting_structure": "a calculated one from the Alexandria database"}, "ground_state": {"method": "r²SCAN", "program": "dft", "energy_above_hull_meV_per_atom": 2, "magnetic_order": "none"}, "notes_on_the_results": {"notes": ["The parameters are for atoms at rest. Velocities are for the γ ray of 77.3 keV. The splitting has the sign of eQVzz, for the ground level's tabulated quadrupole moment Q of +547 mb (Stone, IAEA, INDC(NDS)-0833, 2021).", "At Au the isomer shift comes out as +0.44 mm/s.", "By Löwdin's projections in the DFT code, Au's d orbitals hold 9.78 electrons, and dxy + dx²−y² − (dxz + dyz)/2 − dz² is −0.01, with z along the axis of Vzz. These counts move charge from anions to cations, so they compare only between sites with like neighbours, and to about 0.03 electron. A positive imbalance makes Vzz more positive, but uneven p orbitals, which aren't counted, often outweigh it.", "The isomer shift is against a source in Pt, from the density at the nucleus by a straight line that is fitted to the measured shifts of 12 sites. It misses those by nearly a fifth of their range, so the shift isn't given as a value."]}, "run_times": {"this_property": ["r²SCAN single point with electric field gradients (4 atoms, 16,038 k-points): 2.1 min on 4 vCPUs (Intel Xeon).", "r²SCAN single point with electric field gradients on a coarser k-mesh as a check (4 atoms, 6,272 k-points): 69 s on 4 vCPUs (Intel Xeon).", "r²SCAN single point (4 atoms, 3,468 k-points): 20 s on 4 vCPUs (AMD EPYC).", "Together these used 14 vCPU-minutes."]}}